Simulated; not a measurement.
{"formula": "CeRhSi2", "space_group": "Cmcm", "property": "Bader charges", "method": {"name": "r²SCAN, with Bader's analysis of the density", "program": "our DFT code", "known_error": "In our tests on over 100 crystals, our DFT code's and VASP's mean charges of an element differed by 0.01 e in the median, and by about 0.3 e at most, in perchlorates, where our DFT code's match a calculation with all the electrons."}, "notes": ["Sites are numbered by element in the order of the structure's list, and are given only where an element's atoms differ by 0.05 e or more.", "A Bader charge is not an oxidation state: in a salt it's usually smaller, and in an alloy it also counts how the atoms share the space.", "Our own script averages the atoms' charges, and gives any maximum of the density on a bond between two like atoms of a non-metal or metalloid to those atoms.", "Electrons between the atoms, as in an electride, count as an atom's unless the density has a maximum there.", "The remaining notes are on the crystal's structure and ground state.", "r²SCAN leaves the 4f electron of trivalent Ce at the Fermi level, which can make an insulator a metal. A partly filled 4f shell has several states in r²SCAN, and a calculation can end in one that is up to 0.1 eV per atom above the lowest.", "r²SCAN can give a metal moments that are too large, or that the real one lacks, and can choose the wrong order."], "caution": "The crystal's structure or ground state is in some doubt; see the notes after the results.", "structure": {"cell": {"a": 4.236, "b": 16.81, "c": 4.162}, "sites": [["Ce", "4c", 0, 0.1061, 0.25], ["Rh", "4c", 0, 0.3209, 0.25], ["Si", "4c", 0, 0.4615, 0.25], ["Si", "4c", 0, 0.7506, 0.25]], "relaxed_in": "r²SCAN", "starting_structure": "a calculated one from the Materials Project"}, "values": {"mean_charges_e": {"Ce": 1.54, "Rh": -1.45, "Si": -0.04}, "charges_of_unlike_sites_e": {"Si1": -0.56, "Si2": 0.47}, "mean_basin_volumes_Å3": {"Ce": 20.0, "Rh": 20.4, "Si": 16.8}}, "ground_state": {"method": "r²SCAN", "program": "our DFT code", "energy_above_hull_meV_per_atom": 14, "magnetic_order": "antiferromagnetic"}, "notes_on_the_results": {"notes": ["The remaining notes are on the crystal's structure and ground state.", "Learned potentials relaxed some other structures of this formula and put them higher, and DFT didn't calculate them, so one may still be lower.", "In its magnetic order, a distortion strains the crystal by up to 0.2%, which is averaged out in the structure that is given."]}, "run_times": {"this_property": ["Our DFT code, r²SCAN single point with Bader charges (16 atoms, 288 k-points, spin-polarised): 1.9 min on 16 vCPUs (AMD EPYC)."]}}